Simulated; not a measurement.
{"formula": "NaMnF4", "space_group": "P2_1/c", "property": "electric field gradients and quadrupole couplings", "method": {"name": "r²SCAN+U (U = 1.7 eV on Mn)", "program": "dft", "known_error": "In our tests on 74 crystals, none a known magnet or with a U, 83 quadrupole couplings lay typically 10% from the measured ones, but small ones can be far off, and in four salts with nearly degenerate d orbitals Fe's Mössbauer splittings were mostly 1.6 to 3 times too large."}, "notes": ["The gradients are for atoms at rest. Vzz is the tensor's principal value of largest size. A coupling is the size of eQVzz/h, for the isotope's tabulated quadrupole moment Q (Stone, IAEA, INDC(NDS)-0833, 2021). A site's number counts its element's sites in the structure's order.", "The gradients are those of the magnetic state, whose order, uneven filling of the orbitals or slight distortion can give a site a gradient or an asymmetry that the structure's symmetry forbids. Where it makes a site's atoms differ, the largest is given. An NQR line leaves out the hyperfine field of that order, which would split it.", "The remaining notes are on the crystal's structure and ground state.", "In our tests on five chlorides and bromides, the gap in r²SCAN with a U was up to 1.5 eV too narrow. We have tested no fluoride, whose gap may be several eV too narrow.", "r²SCAN+U can choose the wrong magnetic order, or give one to a crystal that really has none."], "caution": "The crystal's structure or ground state is in some doubt; see the notes after the results.", "structure": {"cell": {"a": 5.739, "b": 4.896, "c": 5.793, "beta": 108.79}, "sites": [["Na", "2a", 0, 0, 0], ["Mn", "2d", 0.5, 0, 0.5], ["F", "4e", 0.1943, 0.1551, 0.3854], ["F", "4e", 0.3762, 0.7331, 0.6629]], "relaxed_in": "r²SCAN+U (U = 1.7 eV on Mn)", "starting_structure": "a measured one from the Crystallography Open Database"}, "values": {"sites": {"Na": {"Vzz_1e21_V_per_m2": 1.01, "asymmetry": 0.56, "Vzz_axis": "at 86° to its shortest bond (to F)", "isotope": "23Na", "quadrupole_coupling_size_MHz": 2.54, "highest_NQR_line_MHz": 1.34}, "Mn": {"Vzz_1e21_V_per_m2": -2.32, "asymmetry": 0.38, "isotope": "55Mn", "quadrupole_coupling_size_MHz": 18.5, "highest_NQR_line_MHz": 5.4}, "F1": {"Vzz_1e21_V_per_m2": 10.7, "asymmetry": 0.27}, "F2": {"Vzz_1e21_V_per_m2": 10.8, "asymmetry": 0.31}}}, "ground_state": {"method": "r²SCAN+U", "program": "dft", "energy_above_hull_meV_per_atom": 0, "magnetic_order": "ferromagnetic", "kind_of_order_is_decided_in_this_method": false}, "notes_on_the_results": {"notes": ["The remaining notes are on the crystal's structure and ground state.", "The magnetic order is undecided, since the lowest states are too close to rank with confidence.", "The gap depends on the order: in r²SCAN+U and on the same k-points, another state, with opposed spins and no net moment, has a gap that is 0.06 eV wider.", "The electrons with a U may settle in several states, and this is the lowest that a search found in this cell."]}, "run_times": {"this_property": ["r²SCAN+U single point with electric field gradients (12 atoms, 288 k-points, spin-polarised): 21 s on 16 vCPUs (AMD EPYC)."]}}